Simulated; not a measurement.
{"subject": "Segregation of P in place of Ni to the metastable form of the coincidence interface of Si-terminated NiSi2(111) with N-terminated TiN(111)", "series": ["Guests in place of Ni at the metastable form of the coincidence interface of Si-terminated NiSi2(111) with N-terminated TiN(111), in which the guest changes", "P in place of Ni at the interfaces of NiSi2 (fluorite), in which the other material or the faces that meet changes"], "method": "Plane-wave PAW r²SCAN, at a cutoff of 510 eV, with no spin–orbit coupling, zero-point energy or entropy. The periodic cell has 192 sites and one guest for every 0.88 nm² of the interface, 10.1 Å from its images. Its size is fixed, and its second interface, whose atoms are held, is 16.1 Å away across the NiSi2. The learned potential PET-MAD proposed forms at the interface from 54 starts. r²SCAN relaxed 6 of those forms, mostly the likeliest to be lowest. The perfect crystal, in a cell of 96 sites, was searched likewise. Throughout, the perfect crystal included, the guest replaces one Ni atom. It may prefer another sort of site, which isn't compared here. A guest beside a vacancy wasn't tried, and a large one may lie lower there. Nor was it tried on the sites of the TiN or inside that, where it may lie lower. Relaxations ran to 0.015 eV/Å, looser than the program's default, on 4 k-points with a Gaussian smearing of 0.25 eV. Each energy is a single point on 27 k-points, at a smearing of 0.15 eV, with a search for lower electronic states, extrapolated to no smearing. In those the program solves a few k-points and interpolates to the rest, which isn't its default, and the search's trials take a coarser mesh. The other cells' meshes are about as dense. The other methods are such single points on r²SCAN's lowest structures, scaled to their own volume of NiSi2: PBEsol (480 eV, lengths × 1.0007) and RPBE (480 eV, lengths × 1.0174). Neighbours are an element's atoms up to 1.25 times as far as its nearest. A segregation energy is a form's energy less that of the guest's lowest form in the perfect crystal, so a negative one means that the interface binds it. Whether the guest would dissolve or precipitate isn't tested.", "known_errors": "In our tests on 6 cases at interfaces, twice the area moved the lowest segregation energy by 0.04 eV on average (8% of the mean size, and at most 0.11 eV), and the change in the work of separation by 0.07 eV on average (8% of the mean size, and at most 0.18 eV). Harder searches on other potentials found a form over 0.05 eV lower, in the bulk or at the interface, in none of 20 random cases, and on the faces in 4 of 20. None of those tests had a compound wire or SiO2. ", "lab_check": "Too few measurements could be compared to pass or fail our segregation energies at interfaces. Against the only one, a loosely measured enthalpy at Al's interface with Al₂O₃, r²SCAN bound the guest too weakly, by 57% of the measured size.", "clean_interface": {"method": "r²SCAN", "surface_cells_of_wire_and_partner": [7, 12], "angle_between_their_shortest_lattice_vectors_deg": 10.9, "wire_strain_percent": 0, "partner_principal_strains_percent": [-2.8, -2.8], "wire_thickness_A": 16.1, "partner_thickness_A": 8.8, "wire_atoms_in_a_full_layer": 21, "wire_atoms_added_at_the_interface": 3, "wires_outer_layers": [{"atoms": 4, "spacing_from_the_partners_first_layer_A": 0.84}, {"atoms": 20, "spacing_from_the_partners_first_layer_A": 2.89}], "pairs_across_the_interface": {"Ni-N": {"shortest_A": 2.85}, "Ni-Ti": {"shortest_A": 3.93}, "Si-N": {"shortest_A": 1.74, "within_2.18_A": {"pairs_per_nm2": 18.2, "mean_A": 1.81}}, "Si-Ti": {"shortest_A": 2.69, "within_3.25_A": {"pairs_per_nm2": 15.9, "mean_A": 2.83}}}, "a_layer_of_the_wire": "It has 3 planes, over which its values are means. The outermost plane is 1.34 Å from the partner's first layer.", "work_of_parting_one_layer_within_the_wire_J_m2": 2.13, "found_by": "learned potentials' searches over translations and the number of the wire's formula units, with the lowest forms relaxed in r²SCAN. The orientation and termination were chosen, and the interface was kept sharp."}, "doubts": ["Some of these results are doubtful; see the notes after them."], "in_the_perfect_crystal": [{"form": "in place of Ni", "r²SCAN": {"site_without_the_guest": {"neighbours": "8 Si at a mean 2.33 Å", "Voronoi_volume_A3": 11.0}, "guest_to_neighbours_A": {"Si": [2.44, 2.44, 2.44, 2.44, 2.44, 2.44, 2.44, 2.44]}, "guest_Voronoi_volume_A3": 12.5, "largest_move_of_the_host_A": 0.11, "guest_Bader_charge_e": -1.25}}], "at_the_interface": [{"form": "in place of Ni, 1.6 Å from the plane", "such_places_per_nm2": 1.14, "r²SCAN": {"site_without_the_guest": {"neighbours": "7 Si at a mean 2.42 Å, 1 Ni at a mean 2.36 Å and 1 N at a mean 2.85 Å", "Voronoi_volume_A3": 12.3}, "guest_off_that_site_A": 0.66, "guest_to_neighbours_A": {"Ni": [2.19], "Si": [2.27, 2.32, 2.37, 2.76], "N": [2.54]}, "guest_Voronoi_volume_A3": 14.0, "largest_move_of_the_host_A": 0.76, "guest_Bader_charge_e": -1.11, "segregation_energy_eV": -2.85}}, {"form": "in place of Ni, 2.2 Å from the plane", "such_places_per_nm2": 1.14, "r²SCAN": {"site_without_the_guest": {"neighbours": "4 Si at a mean 2.23 Å and 3 Ni at a mean 2.41 Å", "Voronoi_volume_A3": 12.0}, "guest_to_neighbours_A": {"Si": [2.12, 2.42, 2.47, 2.49], "Ni": [2.25, 2.28, 2.3]}, "guest_Voronoi_volume_A3": 12.8, "largest_move_of_the_host_A": 0.23, "guest_Bader_charge_e": -1.24, "segregation_energy_eV": -2.62}}, {"form": "in place of Ni, 2.1 Å from the plane (the roomiest site)", "such_places_per_nm2": 1.14, "r²SCAN": {"site_without_the_guest": {"neighbours": "6 Si at a mean 2.31 Å and 3 N at a mean 3.36 Å", "Voronoi_volume_A3": 13.1}, "guest_off_that_site_A": 0.47, "guest_to_neighbours_A": {"Si": [2.28, 2.28, 2.33, 2.41, 2.77], "N": [2.86, 3.22, 3.3]}, "guest_Voronoi_volume_A3": 15.1, "largest_move_of_the_host_A": 0.34, "guest_Bader_charge_e": -1.53, "segregation_energy_eV": -2.34}}, {"form": "in place of Ni, 2.2 Å from the plane", "such_places_per_nm2": 1.14, "r²SCAN": {"site_without_the_guest": {"neighbours": "6 Si at a mean 2.30 Å, 1 Ni at a mean 2.45 Å and 3 N at a mean 3.37 Å", "Voronoi_volume_A3": 12.4}, "guest_off_that_site_A": 0.37, "guest_to_neighbours_A": {"Ni": [2.22], "Si": [2.32, 2.35, 2.44, 2.59, 2.61, 2.69], "N": [2.82, 3.27, 3.34]}, "guest_Voronoi_volume_A3": 14.1, "largest_move_of_the_host_A": 0.37, "guest_Bader_charge_e": -1.15, "segregation_energy_eV": -2.3}}, {"form": "off its site, 1.9 Å from the plane, with one Ni site left empty 2.4 Å away", "such_places_per_nm2": 1.14, "r²SCAN": {"site_without_the_guest": {"neighbours": "7 Si at a mean 2.29 Å", "Voronoi_volume_A3": 11.8}, "guest_off_that_site_A": 2.43, "guest_to_neighbours_A": {"Ni": [2.24, 2.4], "Si": [2.25, 2.34, 2.37, 2.67], "N": [2.96, 3.36, 3.47]}, "guest_Voronoi_volume_A3": 14.9, "largest_move_of_the_host_A": 1.56, "guest_Bader_charge_e": -1.18, "segregation_energy_eV": -1.9}}, {"form": "off its site, 2.2 Å from the plane, with one Ni site (the tightest) left empty 2.6 Å away", "such_places_per_nm2": 1.14, "r²SCAN": {"site_without_the_guest": {"neighbours": "7 Si at a mean 2.27 Å", "Voronoi_volume_A3": 11.3}, "guest_off_that_site_A": 2.61, "guest_to_neighbours_A": {"Si": [2.16, 2.33, 2.42, 2.62], "Ni": [2.27, 2.38]}, "guest_Voronoi_volume_A3": 14.8, "largest_move_of_the_host_A": 1.48, "guest_Bader_charge_e": -1.28, "segregation_energy_eV": -1.32}}], "lowest_form": {"segregation_energy_eV": {"r²SCAN": -2.85, "PBEsol": -2.52, "RPBE": -2.4}, "agreement": "The methods agree on the sign. In r²SCAN, PBEsol and RPBE the interface binds the guest. They span 0.45 eV, or 16% of the largest."}, "structure": {"about": "The lowest form at the interface, relaxed in r²SCAN, in Å, from the guest outwards. The interface is normal to z.", "cell": [[9.52, 3.298, 0.0], [-7.616, 6.596, 0.0], [-0.098, -0.269, 24.873]], "atoms": "P 0.00 0.00 0.00; Ni 1.78 -1.04 -0.73; Si -1.41 0.91 -1.52; Si -1.43 -1.73 0.58; Si 0.20 2.31 0.49; N 0.91 -0.21 2.37; Si 2.07 -1.15 1.42; Si 0.77 -0.40 -2.91; Si 2.51 0.95 -1.47; Si 0.46 -2.68 -1.47; N -2.19 0.43 2.38; N -1.16 -2.20 2.24; Ni -3.29 -0.23 -0.76; N -0.12 2.59 2.18; Ti -0.50 0.97 3.34; Ni -1.50 3.20 -0.82; Ni 2.14 3.01 -0.68; Si -3.57 -0.02 1.40; Si -3.27 1.98 -0.35; Ni -1.45 -3.53 -0.73; Ti 0.39 -1.76 3.48; Ni -1.20 0.75 -3.75; N 1.90 -2.75 2.24; N 2.82 2.03 2.26; N 3.56 -0.54 2.25; Ti 2.34 0.53 3.55; Si 3.97 1.02 1.32; Si -3.34 -2.42 -1.37; Ni 4.30 -0.10 -0.63; Ni 2.30 -3.67 -0.69; Si -3.21 -0.34 -3.01; Ti -2.39 -1.23 3.52; Si 0.41 4.22 -1.40; Si -1.32 3.04 -3.04; Ni 0.57 -2.55 -3.84; Ni 2.53 0.83 -3.86; N -0.82 -0.64 4.69; Ti 1.48 3.22 3.25; Si 2.44 3.00 -2.94; Si -1.37 -3.59 -2.99; Si 4.11 -2.27 -1.34; N -4.09 -1.60 2.17; Si -1.32 -1.43 -4.55; Si 0.62 1.91 -4.56; N 1.09 1.61 4.64; N -3.14 3.21 2.38; Ti -3.28 1.60 3.62; Ti -1.44 3.75 3.26; Si 4.39 -0.23 -2.93; N 2.04 -1.17 4.74; Si 2.44 -3.66 -2.97; Ti -1.44 -3.97 3.28; Si 2.46 -1.40 -4.56; N -4.79 1.09 2.22; N -1.70 2.12 4.67; Ti 3.39 -2.22 3.63; Si -4.55 2.70 1.47; Si -5.35 0.71 -1.34; Ni -3.23 -2.51 -3.82; Ni 0.59 4.11 -3.80; N 0.12 -3.38 4.68; Si -3.20 1.88 -4.44; Ti 0.78 -0.08 5.91; N -3.66 -0.08 4.76; N -2.70 -2.87 4.68; Ni 4.34 -2.47 -3.74; Si -1.28 0.77 -6.06; N 3.99 1.03 4.70; N 0.17 4.31 4.57; Ti 5.29 -0.12 3.45; Ti -2.08 0.45 5.96; Si 6.20 -1.24 0.33; Ti -5.27 -0.57 3.56; Ni -5.13 0.75 -3.77; Ti -0.16 2.68 5.85; Ti -1.14 -2.29 5.95; Si 4.41 1.88 -4.58; Si 0.58 -2.53 -6.12; Si 2.50 0.79 -6.13; Ti 1.74 -2.82 5.97; Ti 2.69 2.17 5.90; N 6.42 -1.19 2.11; Ti 3.67 -0.62 5.94; N 4.99 -1.74 4.69; Ni -1.33 -1.42 -6.88; N -4.62 2.70 4.76; Ni 0.60 1.89 -6.90; N -0.48 1.06 7.13; Si -3.22 -2.52 -6.11; Ti -3.97 -1.71 5.96; Si 0.59 4.08 -6.10; N 0.41 -1.71 7.18; Ti -2.97 3.22 5.95; Ni 2.47 -1.41 -6.90; Ti -6.25 2.14 3.49; N 2.37 0.49 7.09; Si -7.38 1.79 0.36; Si 0.57 -0.32 -7.65; N -2.39 -1.20 7.21; Ni -3.21 1.87 -6.74; Ti -4.92 1.06 5.98; Si 6.27 -1.40 -4.52; Si 4.37 -2.50 -6.06; Si -5.14 0.76 -6.08; N 1.45 3.27 7.15; N -6.53 0.51 4.68; N -3.33 1.58 7.20; N -7.67 1.63 2.13; N 3.32 -2.28 7.16; N -1.39 3.77 7.19; Si -1.34 2.96 -7.60; Si -3.22 -0.30 -7.62; N -1.43 -3.93 7.23; Ni 4.40 1.87 -6.92; Ti -0.84 -0.53 8.45; Ti 1.21 1.63 8.30; Si -1.32 -3.62 -7.64; Si -7.02 1.86 -4.56; Si 2.50 2.98 -7.66; Ti 1.97 -1.09 8.33; Si 2.52 -3.63 -7.60; Si 4.40 -0.34 -7.64; Ti -1.69 2.16 8.43; Ti 6.51 -1.19 5.92; N -5.22 -0.62 7.16; N 5.27 -0.13 7.18; Ti 0.17 -3.29 8.51; Ti -3.65 -0.13 8.45; Ti 3.95 0.91 8.31; Ti -2.76 -2.84 8.51; Si -1.34 -1.41 -9.20; Ni 6.29 -1.43 -6.85; Si 0.60 1.87 -9.21; Ti 0.22 4.29 8.49; N 0.77 0.07 9.48; Si 2.48 -1.42 -9.21; N -6.21 2.15 7.21; Si -3.22 1.87 -9.10; N -1.16 -2.18 9.55; Ti -7.75 1.59 5.92; Ti 4.87 -1.80 8.45; N -2.13 0.57 9.70; N -0.03 2.59 9.62; Ni 0.54 -0.32 -9.97; Ti -4.66 2.71 8.44; Ni -7.02 1.87 -6.89; N 2.82 2.09 9.48; N 3.55 -0.71 9.49; N 1.76 -2.66 9.65; Si 4.39 1.86 -9.22; Ni -1.35 2.92 -9.90; Ni -3.25 -0.28 -9.91; Ti -6.41 0.48 8.46; N -4.11 -1.79 9.65; N -3.05 3.13 9.70; Ni -1.32 -3.63 -9.97; Ni 2.52 2.99 -9.97; Ni 2.54 -3.63 -9.90; Si 0.47 1.29 10.79; N -4.80 1.05 9.71; Ni 4.41 -0.37 -9.96; Si -1.36 0.75 -10.81; Si 0.64 -2.53 -10.67; Si 2.49 0.76 -10.69; Si -3.32 1.59 10.58; Si 2.66 -1.58 10.79; Si 6.30 -1.45 -9.19; Si 0.55 4.02 -10.66; Si -3.25 -2.48 -10.67; Si -1.33 -1.83 11.23; N 6.47 -1.26 9.55; Si 4.02 1.75 10.78; Si -7.01 1.88 -9.21; Ni -1.48 0.44 11.76; Si 4.42 -2.56 -10.81; Si -5.12 0.81 -10.81; Ni 2.39 0.49 11.98; Ni 0.56 -2.87 12.00; N -7.68 1.59 9.55; Si 0.60 -0.38 -12.36; Ni 0.40 3.76 12.02; Si -1.33 2.87 -12.27; Si -3.29 -0.29 -12.27; Ni -3.31 -2.72 12.00; Ni 4.36 -2.85 11.77; Si -1.32 -3.64 -12.29; Ni -5.24 0.56 11.77; Si 2.44 2.95 -12.34; Si 6.26 -1.58 11.23; Si 4.41 -0.31 -12.35; Si -7.29 1.56 11.22; Si -5.05 2.98 -12.26"}, "notes_on_the_results": {"doubts": ["The clean interface is only metastable. "]}, "run_times": ["relaxations with the learned potential PET-MAD, which propose the guest's sites, 2 runs (96 to 192 atoms): 67 to 394 s each on 16 vCPUs (Intel Xeon).", "r²SCAN relaxation, 12 runs (96 to 192 atoms): 94 to 2,649 s each on 8 vCPUs (AMD EPYC, Intel Xeon).", "r²SCAN single point, with a search for lower electronic states, in the DFT code, 2 runs (96 atoms): 442 to 1,199 s each on 8 vCPUs (AMD EPYC, Intel Xeon).", "PBEsol stresses of the perfect crystal, for its lattice, in the DFT code (3 atoms): 6 s on 16 vCPUs (AMD EPYC).", "PBEsol single point, with a search for lower electronic states, in the DFT code, 2 runs (96 atoms): 180 to 231 s each on 8 vCPUs (AMD EPYC).", "RPBE stresses of the perfect crystal, for its lattice, in the DFT code (3 atoms): 6 s on 16 vCPUs (AMD EPYC).", "RPBE single point, with a search for lower electronic states, in the DFT code, 2 runs (96 atoms): 273 to 277 s each on 8 vCPUs (AMD EPYC).", "r²SCAN single point, with a search for lower electronic states, in the DFT code, 7 runs (192 atoms): 752 to 2,920 s each on 16 vCPUs (AMD EPYC, Intel Xeon).", "PBEsol single point, with a search for lower electronic states, in the DFT code, 2 runs (192 atoms): 363 to 480 s each on 16 vCPUs (AMD EPYC, Intel Xeon).", "RPBE single point, with a search for lower electronic states, in the DFT code, 2 runs (192 atoms): 507 to 628 s each on 16 vCPUs (AMD EPYC)."]}